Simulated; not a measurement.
{"series": "Loss of an alkene from X in AlX3, in the gas", "what_changes": "the ligand X", "about": "These values are gathered from the members' own records, and the series may have further members that aren't given here. A pair of members is compared in the methods that have both. The methods disagree on it if two put it in opposite orders, each by more than any stated margin, and it's otherwise too close to tell if one is within that margin. Signs are counted likewise. A percentage is null where the mean size is within the margin. Agreement between methods doesn't show that they're right.", "quantities": [{"quantity": "the reaction's enthalpy at 298 K, in kJ/mol", "methods_and_checks": ["Single points, in Gaussian bases, on PBE0-D3(BJ) structures, with shared vibrational and spin–orbit terms. CCSD(T) is in a triple-zeta basis, with MP2's correction to quadruple zeta. A member may never have been made. The check that follows covers only the members that are marked as within it. On 16 measured enthalpies of reductive elimination (of H2, CH4, SiH4 or a halogen, mostly from groups 13 and 14), ωB97M-V is off by a mean of 11 kJ/mol (3.7%), and passes the marks that were set beforehand."], "members": [{"member": "Al(NHtBu)3 (X = NHtBu, tert-butylamido)", "ωB97M-V": 54.4, "PBE0-D3(BJ)": 60.9, "r²SCAN-D4": 53.7, "ωB97M(2)": 57.1, "CCSD(T)": 54.3}, {"member": "Al(NEtMe)3 (X = NEtMe, ethylmethylamido)", "ωB97M-V": 76.3, "PBE0-D3(BJ)": 89.9, "r²SCAN-D4": 81.2, "ωB97M(2)": 78.3, "CCSD(T)": 72.8}, {"member": "Al(NEt2)3 (X = NEt2, diethylamido)", "ωB97M-V": 71.1, "PBE0-D3(BJ)": 82.5, "r²SCAN-D4": 74.6, "ωB97M(2)": 73.3, "CCSD(T)": 68.6}, {"member": "Al(NiPr2)3 (X = NiPr2, diisopropylamido)", "ωB97M-V": 38.5, "PBE0-D3(BJ)": 42.8, "r²SCAN-D4": 33.2, "ωB97M(2)": 37.4}, {"member": "Al(OEt)3 (X = OEt, ethoxo)", "ωB97M-V": 51.2, "PBE0-D3(BJ)": 64.0, "r²SCAN-D4": 57.3, "ωB97M(2)": 51.5, "CCSD(T)": 45.1}, {"member": "Al(OiPr)3 (X = OiPr, isopropoxo)", "ωB97M-V": 58.9, "PBE0-D3(BJ)": 67.0, "r²SCAN-D4": 62.4, "ωB97M(2)": 59.3, "CCSD(T)": 53.8}, {"member": "Al(OtBu)3 (X = OtBu, tert-butoxo)", "ωB97M-V": 63.5, "PBE0-D3(BJ)": 66.9, "r²SCAN-D4": 64.2, "ωB97M(2)": 64.0, "CCSD(T)": 59.3}], "agreement": {"margin": 4.0, "all methods": {"on_each_member's_sign": {"agree": 7, "disagree": 0}, "on_each_pair's_order": {"agree": 16, "disagree": 0, "too_close_to_tell": 5}}, "PBE0-D3(BJ) against ωB97M-V": {"on_each_member's_sign": {"agree": 7, "disagree": 0}, "on_each_pair's_order": {"agree": 17, "disagree": 0, "too_close_to_tell": 4}, "mean_difference": 8.59, "mean_absolute_difference_as_percent_of_the_mean_size": 14.5, "mean_absolute_difference_in_changes_between_members_as_percent_of_their_mean_size": 32.3}, "r²SCAN-D4 against ωB97M-V": {"on_each_member's_sign": {"agree": 7, "disagree": 0}, "on_each_pair's_order": {"agree": 19, "disagree": 0, "too_close_to_tell": 2}, "mean_difference": 1.81, "mean_absolute_difference_as_percent_of_the_mean_size": 6.0, "mean_absolute_difference_in_changes_between_members_as_percent_of_their_mean_size": 29.7}, "ωB97M(2) against ωB97M-V": {"on_each_member's_sign": {"agree": 7, "disagree": 0}, "on_each_pair's_order": {"agree": 19, "disagree": 0, "too_close_to_tell": 2}, "mean_difference": 1.0, "mean_absolute_difference_as_percent_of_the_mean_size": 2.2, "mean_absolute_difference_in_changes_between_members_as_percent_of_their_mean_size": 10.4}, "CCSD(T) against ωB97M-V": {"on_each_member's_sign": {"agree": 6, "disagree": 0}, "on_each_pair's_order": {"agree": 13, "disagree": 0, "too_close_to_tell": 2}, "mean_difference": -3.58, "mean_absolute_difference_as_percent_of_the_mean_size": 5.7, "mean_absolute_difference_in_changes_between_members_as_percent_of_their_mean_size": 21.4}}}, {"quantity": "the saddle point's enthalpy over the separate reactants at 298 K, in kJ/mol", "methods_and_checks": ["Single points, in Gaussian bases, on PBE0-D3(BJ) structures, with shared vibrational and spin–orbit terms. CCSD(T) is in a triple-zeta basis, with MP2's correction to quadruple zeta. A member may never have been made. The check that follows covers only the members that are marked as within it. A check on 9 measured activation energies (of β-hydride elimination from alkyls of B, Al and Ga, and of the decay of SiH4, Si2H6 and GeH4) missed its marks, as only 5 gave a saddle in PBE0. With ωB97M-V added for such saddles, 9 of the same cases give one, and ωB97M-V is off by a mean of 10 kJ/mol (6.3%), and most on Si2H6, whose saddle lies under its products. Its changes between like molecules are 83% off, and too few are clear for a verdict."], "members": [{"member": "Al(NHtBu)3 (X = NHtBu, tert-butylamido)", "ωB97M-V": 273.2, "PBE0-D3(BJ)": 266.1, "r²SCAN-D4": 265.0, "ωB97M(2)": 278.9, "CCSD(T)": 280.3}, {"member": "Al(NEtMe)3 (X = NEtMe, ethylmethylamido)", "ωB97M-V": 282.9, "PBE0-D3(BJ)": 276.3, "r²SCAN-D4": 271.8, "ωB97M(2)": 283.8, "CCSD(T)": 282.8}, {"member": "Al(NiPr2)3 (X = NiPr2, diisopropylamido)", "ωB97M-V": 269.0, "PBE0-D3(BJ)": 262.3, "r²SCAN-D4": 259.5, "ωB97M(2)": 271.2}, {"member": "Al(OEt)3 (X = OEt, ethoxo)", "ωB97M-V": 265.1, "PBE0-D3(BJ)": 262.0, "r²SCAN-D4": 247.6, "ωB97M(2)": 265.8, "CCSD(T)": 268.5}, {"member": "Al(OiPr)3 (X = OiPr, isopropoxo)", "ωB97M-V": 258.5, "PBE0-D3(BJ)": 253.5, "r²SCAN-D4": 237.8, "ωB97M(2)": 259.3, "CCSD(T)": 263.6}, {"member": "Al(OtBu)3 (X = OtBu, tert-butoxo)", "ωB97M-V": 249.2, "PBE0-D3(BJ)": 242.6, "r²SCAN-D4": 226.4, "ωB97M(2)": 250.8, "CCSD(T)": 257.1}], "agreement": {"margin": 4.0, "all methods": {"on_each_member's_sign": {"agree": 6, "disagree": 0}, "on_each_pair's_order": {"agree": 12, "disagree": 0, "too_close_to_tell": 3}}, "PBE0-D3(BJ) against ωB97M-V": {"on_each_member's_sign": {"agree": 6, "disagree": 0}, "on_each_pair's_order": {"agree": 13, "disagree": 0, "too_close_to_tell": 2}, "mean_difference": -5.85, "mean_absolute_difference_as_percent_of_the_mean_size": 2.2, "mean_absolute_difference_in_changes_between_members_as_percent_of_their_mean_size": 11.6}, "r²SCAN-D4 against ωB97M-V": {"on_each_member's_sign": {"agree": 6, "disagree": 0}, "on_each_pair's_order": {"agree": 14, "disagree": 0, "too_close_to_tell": 1}, "mean_difference": -15.0, "mean_absolute_difference_as_percent_of_the_mean_size": 5.6, "mean_absolute_difference_in_changes_between_members_as_percent_of_their_mean_size": 52.2}, "ωB97M(2) against ωB97M-V": {"on_each_member's_sign": {"agree": 6, "disagree": 0}, "on_each_pair's_order": {"agree": 14, "disagree": 0, "too_close_to_tell": 1}, "mean_difference": 1.98, "mean_absolute_difference_as_percent_of_the_mean_size": 0.7, "mean_absolute_difference_in_changes_between_members_as_percent_of_their_mean_size": 13.8}, "CCSD(T) against ωB97M-V": {"on_each_member's_sign": {"agree": 5, "disagree": 0}, "on_each_pair's_order": {"agree": 9, "disagree": 0, "too_close_to_tell": 1}, "mean_difference": 4.68, "mean_absolute_difference_as_percent_of_the_mean_size": 1.8, "mean_absolute_difference_in_changes_between_members_as_percent_of_their_mean_size": 24.0}}}]}